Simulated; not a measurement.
{"material": "amorphous Si₆₃Al₁₅Sr₁₂Li₁₀ oxide", "nominal_atomic_percent": {"Al": 5.65, "Li": 3.77, "O": 62.34, "Si": 23.73, "Sr": 4.52}, "how_its_cells_were_made": "The learned potential PET-MAD-S 1.6 cooled 6 melts of about 101 atoms (starting temperature 4200 to 4500 K) at 120 K/ps, with its pressure corrected to DFT's, to 45% of their starting temperature, and then to 300 K in a few ps. VASP, in r²SCAN+rVV10 without spin, then relaxed each glass's atoms and volume at 0 K. Springs kept the hot anions from pairing. So fast a quench leaves more disorder than a real glass has, and the composition may really crystallise or unmix.", "cell": "Number 5 of 6. One cell's values scatter about the glass's.", "atoms_in_the_cell": {"Al": 6, "Li": 4, "O": 64, "Si": 24, "Sr": 5}, "structure": {"method": "A learned potential's quench, last relaxed in r²SCAN+rVV10 by our DFT code.", "cubic_cell_side_angstrom": 11.405, "positions_angstrom": {"Al": [[3.93, 2.03, 3.35], [7.84, 10.6, 9.38], [6.1, 3.22, 7.65], [0.27, 4.79, 4.81], [7.21, 5.78, 2.6], [5.31, 10.21, 10.89]], "Li": [[4.2, 5.1, 3.67], [4.75, 0.49, 8.58], [9.33, 3.44, 9.21], [5.45, 9.68, 7.44]], "O": [[3.32, 9.03, 8.3], [10.43, 4.81, 8.6], [7.51, 2.28, 8.08], [2.3, 9.66, 2.01], [3.06, 5.04, 7.94], [5.27, 2.0, 2.19], [7.47, 8.92, 6.98], [8.66, 9.14, 9.73], [6.57, 3.92, 6.09], [8.5, 10.43, 5.03], [4.44, 6.81, 9.33], [1.62, 4.73, 5.91], [3.15, 3.55, 3.16], [3.59, 4.6, 10.43], [8.59, 3.02, 10.97], [10.94, 8.46, 10.99], [0.69, 4.52, 3.19], [1.56, 10.54, 4.49], [8.75, 6.63, 7.69], [3.36, 2.38, 0.42], [10.16, 9.36, 6.77], [1.56, 10.53, 6.96], [7.81, 1.73, 1.39], [1.98, 7.52, 10.1], [0.65, 0.29, 2.3], [2.91, 0.17, 9.08], [1.81, 4.38, 0.9], [8.87, 6.1, 2.99], [6.1, 10.49, 9.34], [1.02, 9.78, 9.34], [7.2, 4.31, 1.66], [4.71, 11.13, 6.64], [10.11, 1.76, 3.52], [6.2, 5.31, 3.99], [0.09, 0.96, 5.66], [3.07, 0.62, 2.96], [10.82, 6.33, 4.89], [4.72, 2.17, 7.44], [8.38, 11.22, 7.67], [4.92, 1.8, 4.8], [6.31, 6.56, 6.51], [11.21, 7.39, 8.59], [8.62, 8.22, 0.82], [10.0, 8.51, 3.75], [5.61, 4.52, 8.68], [10.71, 3.49, 5.47], [10.12, 1.91, 8.23], [4.03, 8.99, 10.79], [5.93, 2.75, 11.22], [9.55, 10.82, 2.62], [6.25, 9.49, 0.73], [2.65, 1.3, 5.92], [4.25, 5.2, 5.6], [6.39, 7.13, 1.84], [8.91, 1.65, 5.85], [7.54, 9.19, 2.98], [9.28, 6.62, 10.21], [2.59, 7.18, 6.3], [1.49, 2.82, 10.15], [4.72, 0.32, 0.08], [8.34, 7.25, 5.19], [2.93, 6.03, 2.68], [8.47, 0.38, 10.48], [10.31, 1.23, 0.83]], "Si": [[7.29, 3.14, 0.61], [1.97, 10.89, 2.92], [10.51, 0.68, 2.36], [5.88, 5.28, 5.59], [8.87, 1.46, 0.13], [1.51, 0.18, 5.74], [8.91, 9.73, 3.62], [7.74, 7.32, 6.66], [9.33, 8.14, 10.79], [8.74, 9.94, 6.58], [4.86, 1.81, 0.64], [2.86, 5.65, 6.41], [2.5, 3.6, 11.1], [10.36, 1.98, 5.13], [7.2, 8.51, 1.54], [0.56, 8.26, 9.75], [8.78, 1.49, 7.51], [4.22, 5.2, 9.08], [2.11, 4.65, 2.48], [9.94, 6.3, 8.75], [9.54, 6.96, 4.14], [2.28, 10.31, 8.4], [3.45, 8.05, 9.61], [4.32, 1.19, 6.2]], "Sr": [[1.76, 0.52, 11.15], [7.12, 2.45, 3.93], [0.65, 8.36, 5.79], [0.77, 3.32, 7.9], [3.81, 7.91, 1.65]]}}, "density": {"method": "The volume that VASP's r²SCAN+rVV10 gave after the learned potential's quench.", "known_error": "It was 4% from the measured density (root mean square) in 45 oxide glasses and dense films.", "g_per_cm3": 2.6}, "thermal_conductivity": {"method": "Calculated by the harmonic theory of Allen and Feldman, in r²SCAN+rVV10 without spin, by our plane-wave PAW DFT code. That relaxed the cell's atoms again at its volume, to 0.003 eV/Å, and found its force constants by perturbation theory, at 500 eV and Γ. They were interpolated to 4×4×4 wavevectors, with the long-ranged forces of the Born charges. A mode's diffusivity sums its couplings to the others by the heat flux, and we gave that sum's delta function a Gaussian's standard deviation of 1.4 meV, which is four spacings of the lower half of the modes. The modes have Bose–Einstein statistics, and the structure is frozen at every temperature. Anharmonicity, the long free paths of sound waves, any electrons' heat and a film's interfaces are left out.", "known_error": "It usually reads low, and it failed its check on films. For about 55 bulk oxide glasses at room temperature, it gave a median 0.8 of the measured value, and 0.65 to 1.1 for eight in ten. About a quarter of those were measured as diffusivities, which we multiplied by our own heat capacities. For 19 oxide and nitride films the median was 0.8 too, but that range was 0.5 to 1.6, and it predicted the changes between one laboratory's films no better than assuming none. In–Zn and In–Ga–Zn oxides read 0.45 to 0.75, and no oxide of Hf or Zr could be checked. Other temperatures are nearly unchecked, and the cold values can be much lower still, as Si₃N₄'s was at 100 K.", "cautions": ["Some of these results are doubtful; see the notes after them."], "at_300_k_w_per_m_k": 0.813, "along_x_y_and_z_at_300_k_w_per_m_k": [0.757, 0.857, 0.825], "by_temperature_w_per_m_k": {"100 K": 0.418, "150 K": 0.572, "200 K": 0.679, "250 K": 0.756, "300 K": 0.813, "400 K": 0.891, "500 K": 0.939, "600 K": 0.971}, "notes_on_the_results": {"cautions": ["In this cell, some interpolated modes away from Γ are imaginary, and are left out."]}}, "dielectric_response": {"method": "Perturbation theory in r²SCAN+rVV10 by our DFT code, on a shifted 2×2×2 mesh, with the ions' part from the harmonic modes at Γ. One soft mode can dominate that part in a cell.", "known_error": "These weren't themselves checked against measurements. In 356 oxide cells both constants were a median 2% above those of a method in VASP, whose static constant erred by about 25% against measured oxides. That one was 1.6 to 1.8 times too high for five of nine films with much La or Zr, and only 0.4 to 0.6 of the four highest measured constants, those of Nb₂O₅, SrTa₂O₆, LaLuO₃ and a bismuth borate.", "electronic_dielectric_constant": 2.32, "static_dielectric_constant": 6.29, "mean_born_charges_e": {"Al": 2.68, "Li": 1.02, "O": -1.66, "Si": 3.08, "Sr": 2.43}}, "run_times": ["r²SCAN+rVV10 relaxation, perturbation theory with a field and Allen–Feldman sums in our DFT code (103 atoms): 609 s on 16 vCPUs (AMD EPYC)."]}